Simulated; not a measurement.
{"formula": "YInO3", "space_group": "P6_3cm", "property": "elastic stiffness", "method": {"name": "r²SCAN, from the stresses under strains of about 1% with the atoms relaxed, at 0 K", "program": "dft", "known_error": "In our tests of r²SCAN on semiconductors and insulators without moments, the bulk modulus was typically 6% from the measured one (167 crystals), and the shear modulus 4%, mostly too high (57)."}, "notes": ["The constants are the independent ones, in Voigt's notation, with x along a and y in the plane of a and b.", "The first three moduli are a polycrystal's, as Hill's means of Reuss's and Voigt's bounds, and they give the sound speeds and the Debye temperature. The hydrostatic bulk modulus is a single crystal's, in the limit of zero pressure. The minimum conductivity is Cahill's estimate of what vibrations alone would carry in the same solid fully disordered, at high temperature, and isn't the crystal's.", "An elastically stable crystal can still have unstable vibrations.", "The remaining notes are on the crystal's structure and ground state.", "The gap in r²SCAN is typically 20 to 30% too narrow, by our tests."], "caution": "The crystal's structure or ground state is in some doubt; see the notes after the results.", "structure": {"cell": {"a": 6.288, "c": 12.27}, "sites": [["Y", "2a", 0, 0, 0], ["Y", "4b", "1/3", "2/3", 0.0357], ["In", "6c", 0.3334, 0, 0.2703], ["O", "2a", 0, 0, 0.3023], ["O", "4b", "1/3", "2/3", 0.2422], ["O", "6c", 0.3059, 0, 0.0991], ["O", "6c", 0.3623, 0, 0.4397]], "relaxed_in": "r²SCAN", "starting_structure": "a measured one from the Crystallography Open Database"}, "values": {"bulk_modulus_GPa": 158, "shear_modulus_GPa": 64.4, "young_modulus_GPa": 170, "poisson_ratio": 0.32, "elastically_stable": true, "elastic_constants_GPa": {"C11": 230, "C12": 121, "C13": 114, "C33": 270, "C44": 71.6}, "density_g_per_cm3": 5.97, "hydrostatic_bulk_modulus_GPa": 158, "bulk_modulus_bounds_GPa": [158, 159], "shear_modulus_bounds_GPa": [63.8, 65.0], "universal_anisotropy_index": 0.1, "bulk_over_shear_modulus": 2.46, "young_moduli_along_x_y_z_GPa": [153, 153, 196], "linear_compressibilities_along_x_y_z_per_TPa": [2.27, 2.27, 1.78], "longitudinal_sound_speed_km_per_s": 6.4, "transverse_sound_speed_km_per_s": 3.29, "mean_sound_speed_km_per_s": 3.68, "debye_temperature_K": 454, "minimum_lattice_thermal_conductivity_W_per_m_K": 1.2}, "ground_state": {"method": "r²SCAN", "program": "dft", "energy_above_hull_meV_per_atom": 4, "magnetic_order": "none"}, "notes_on_the_results": {"notes": ["The remaining notes are on the crystal's structure and ground state.", "Learned potentials relaxed some other structures of this formula and put them higher, and DFT didn't calculate them, so one may still be lower."]}, "run_times": {"this_property": ["r²SCAN relaxation in a fixed cell for the elastic constants, 4 runs (30 atoms, 75 k-points, 5 steps): 46 to 97 s each on 16 vCPUs, summing to 4.8 min."]}}